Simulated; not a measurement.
{"material": "amorphous B₀.₉Ba₀.₁O₁.₂₄N₀.₁₄ on Ga₂AsSb", "family": "amorphous insulators on silicon, germanium and other cubic channels", "design": {"channel": "Ga2AsSb", "host": "B", "guest": "Ba", "share": 0.1, "nitrogen": 0.1}, "what": "one periodic stack of amorphous B₀.₉Ba₀.₁O₁.₂₄N₀.₁₄ and Ga₂AsSb(001), with two interfaces", "formula": "Ba8Ga48As20B68N12O104Sb20", "method": "A stack is periodic, with two abrupt interfaces on Ga₂AsSb(001), and has no native oxide, interlayer, hydrogen or fixed charge. Both of the channel's faces end in Ga. The insulator has just enough extra anions to take the electrons of the faces' cut bonds. The channel is an unstrained, ordered cell of eight atoms, and not a random alloy. The insulator was melted and quenched between the faces by the learned potential PET-MAD, with every mass set to 25 u, under restraints that keep the channel whole, its back bonds free of anions, the anions apart and the film unpolarised. Then r²SCAN relaxed it for up to about eight steps at one k-point, with the channel's inner planes held, and lined up the two sides by the potentials at their atoms. The insulator's edges are medians over 6 cells of the glass alone, which PET-MAD quenched and r²SCAN relaxed. They are from PBE0 with 1/ε∞ of exact exchange, in one snapshot of PET-MAD's zero-point and 300 K vibrations. The channel's edges are HSE06's at r²SCAN's lattice, with the valence edge raised as spin–orbit coupling raises r²SCAN's. The code is our DFT code, but for the channel's lattice and spin–orbit shift and the glass's ε∞, which are VASP's.", "check_against_measurements": {"summary": "This method failed its check, against internal photoemission from one group on 12 channels and photoemission from seven groups on silicon. Between channels, a change in the insulator's conduction edge over the channel's valence edge was 0.68 eV off (root mean square), where 0.5 was allowed and predicting no change gives 0.70. A change of insulator was 0.69 eV off for electrons, against 0.64, and 0.87 for holes, against 0.92. Without silica, both were about twice as far off as predicting no change. Against internal photoemission, the conduction edges of insulators other than silica lay 0.5 eV too low on silicon, on average, and 0.5 eV too high on germanium. Barriers for holes were 0.7 eV too high on average, and Al₂O₃'s and HfO₂'s on silicon 0.9 to 2.3 eV too high. Nine of the alloy channels weren't compared, SiGe among them. The channel's gap, which the barrier for electrons subtracts, is unchecked, as are the density, the permittivity and the bonds.", "properties": {}}, "caveats": ["The potential feels no long-range field, and it sets where the ions near the interface end up, and so the interface's dipole. Melting eight pairs again in r²SCAN moved their mean barriers by up to 0.7 eV, and the standard errors leave that out.", "A stack has a gap if r²SCAN gives it over 0.3 eV at its one k-point. The others are averaged in, and the mean is unsound if they are the majority.", "By our own rule, a cell is partly crystallised if its cations' strongest Bragg peak is over half a perfect crystal's. Glassy ones have 0.15 to 0.4 of it, and some lie between.", "The hybrid's gaps of these glasses can miss those of real films by about 2 eV either way. Silica's is 9.9 eV against a measured 8.9 (Afanas'ev and Stesmans, 2000)."], "this_stack": {"electron_barrier_ev": 2.226, "hole_barrier_ev": 5.489, "r2scan_gap_at_one_k_point_ev": 1.309}, "mean_of_all_stacks": {"electron_barrier_ev": 3.363, "hole_barrier_ev": 4.351, "percent_with_a_gap": 100.0}, "partly_crystallised": false, "strongest_bragg_peak_of_the_cations": 0.106, "mean_atom_of_the_channel_faces": {"bonds_to_insulator_anions": 2.0, "bonds_to_insulator_cations": 0.125, "bonds_along_the_face": 0.0, "share_with_under_four_bonds": 0.0}, "largest_force_left_ev_angstrom": 0.395, "quench_ps": 13.8, "structure_from_learned_potential": {"lattice_angstrom": [[11.814, 0.0, 0.0], [0.0, 11.814, 0.0], [0.0, 0.0, 38.122]], "sites_fractional": [["Ga", 0.9859, 0.9613, 0.3858], ["Ga", 0.2518, 0.3007, 0.3945], ["Ga", 0.0224, 0.4865, 0.3839], ["Ga", 0.2581, 0.7716, 0.3869], ["Ga", 0.4929, 0.9831, 0.3795], ["Ga", 0.7064, 0.2062, 0.3922], ["Ga", 0.4903, 0.4676, 0.3843], ["Ga", 0.7761, 0.7748, 0.3855], ["As", 0.1349, 0.3733, 0.3448], ["Sb", 0.3533, 0.1296, 0.3532], ["As", 0.1256, 0.8709, 0.3465], ["Sb", 0.3764, 0.6243, 0.3487], ["As", 0.6251, 0.359, 0.3503], ["Sb", 0.8719, 0.121, 0.3521], ["As", 0.631, 0.8708, 0.3462], ["Sb", 0.8772, 0.6164, 0.3492], ["Ga", 0.0065, 0.247, 0.311], ["Ga", 0.2387, 0.0014, 0.31], ["Ga", 0.0075, 0.7425, 0.31], ["Ga", 0.2437, 0.5059, 0.3088], ["Ga", 0.5001, 0.2414, 0.3119], ["Ga", 0.7419, 0.0031, 0.3097], ["Ga", 0.5095, 0.7477, 0.3098], ["Ga", 0.7395, 0.4962, 0.3112], ["As", 0.125, 0.125, 0.2712], ["Sb", 0.375, 0.375, 0.2712], ["As", 0.125, 0.625, 0.2712], ["Sb", 0.375, 0.875, 0.2712], ["As", 0.625, 0.125, 0.2712], ["Sb", 0.875, 0.375, 0.2712], ["As", 0.625, 0.625, 0.2712], ["Sb", 0.875, 0.875, 0.2712], ["Ga", 0.0087, 0.0, 0.2324], ["Ga", 0.2413, 0.25, 0.2324], ["Ga", 0.0087, 0.5, 0.2324], ["Ga", 0.2413, 0.75, 0.2324], ["Ga", 0.5087, 0.0, 0.2324], ["Ga", 0.7413, 0.25, 0.2324], ["Ga", 0.5087, 0.5, 0.2324], ["Ga", 0.7413, 0.75, 0.2324], ["As", 0.125, 0.375, 0.1937], ["Sb", 0.375, 0.125, 0.1937], ["As", 0.125, 0.875, 0.1937], ["Sb", 0.375, 0.625, 0.1937], ["As", 0.625, 0.375, 0.1937], ["Sb", 0.875, 0.125, 0.1937], ["As", 0.625, 0.875, 0.1937], ["Sb", 0.875, 0.625, 0.1937], ["Ga", 0.0087, 0.25, 0.1549], ["Ga", 0.2413, 0.0, 0.1549], ["Ga", 0.0087, 0.75, 0.1549], ["Ga", 0.2413, 0.5, 0.1549], ["Ga", 0.5087, 0.25, 0.1549], ["Ga", 0.7413, 0.0, 0.1549], ["Ga", 0.5087, 0.75, 0.1549], ["Ga", 0.7413, 0.5, 0.1549], ["As", 0.125, 0.125, 0.1162], ["Sb", 0.375, 0.375, 0.1162], ["As", 0.125, 0.625, 0.1162], ["Sb", 0.375, 0.875, 0.1162], ["As", 0.625, 0.125, 0.1162], ["Sb", 0.875, 0.375, 0.1162], ["As", 0.625, 0.625, 0.1162], ["Sb", 0.875, 0.875, 0.1162], ["Ga", 0.0101, 0.9996, 0.0782], ["Ga", 0.2424, 0.2486, 0.0763], ["Ga", 0.0076, 0.5014, 0.0784], ["Ga", 0.2497, 0.7421, 0.0795], ["Ga", 0.508, 0.0083, 0.0748], ["Ga", 0.7404, 0.2453, 0.076], ["Ga", 0.5158, 0.4997, 0.0769], ["Ga", 0.7386, 0.7495, 0.0764], ["As", 0.1268, 0.3826, 0.0414], ["Sb", 0.3796, 0.14, 0.0331], ["As", 0.1351, 0.8708, 0.0447], ["Sb", 0.38, 0.6228, 0.0388], ["As", 0.6236, 0.3728, 0.0373], ["Sb", 0.8798, 0.1192, 0.0376], ["As", 0.6307, 0.8803, 0.0368], ["Sb", 0.8735, 0.6199, 0.0379], ["Ga", 0.0082, 0.2639, 0.0037], ["Ga", 0.2499, 0.9848, 0.004], ["Ga", 0.0485, 0.7192, 0.0106], ["Ga", 0.2383, 0.5021, 0.9992], ["Ga", 0.4634, 0.3177, 0.993], ["Ga", 0.7754, 0.9706, 0.997], ["Ga", 0.4845, 0.7789, 0.0026], ["Ga", 0.7747, 0.4624, 0.0002], ["O", 0.6779, 0.7417, 0.5987], ["N", 0.4839, 0.6711, 0.6128], ["O", 0.2761, 0.7629, 0.8392], ["O", 0.9375, 0.9303, 0.5711], ["O", 0.9526, 0.8912, 0.8628], ["B", 0.1243, 0.1105, 0.4284], ["O", 0.7951, 0.1623, 0.4919], ["O", 0.146, 0.5037, 0.7111], ["O", 0.897, 0.6438, 0.5835], ["O", 0.665, 0.97, 0.7417], ["B", 0.5397, 0.8185, 0.6891], ["O", 0.005, 0.8267, 0.7541], ["O", 0.8748, 0.0679, 0.6744], ["B", 0.1087, 0.7724, 0.7585], ["B", 0.2699, 0.5377, 0.5735], ["B", 0.7257, 0.6994, 0.5032], ["B", 0.8522, 0.8977, 0.8453], ["O", 0.5269, 0.5674, 0.4209], ["B", 0.3262, 0.4287, 0.4357], ["B", 0.7321, 0.0615, 0.87], ["O", 0.6564, 0.1315, 0.8536], ["O", 0.1133, 0.5962, 0.4025], ["B", 0.7344, 0.5793, 0.7882], ["B", 0.1148, 0.6762, 0.9523], ["O", 0.4229, 0.4026, 0.9154], ["B", 0.4396, 0.5992, 0.4409], ["B", 0.2308, 0.0685, 0.481], ["O", 0.7601, 0.8056, 0.76], ["B", 0.0145, 0.878, 0.5506], ["B", 0.0737, 0.0517, 0.5252], ["B", 0.2243, 0.5857, 0.9061], ["O", 0.8523, 0.1027, 0.5908], ["B", 0.9125, 0.4917, 0.7047], ["O", 0.7473, 0.2507, 0.4367], ["O", 0.4667, 0.2343, 0.7578], ["O", 0.5386, 0.4056, 0.7748], ["B", 0.9822, 0.9389, 0.7463], ["N", 0.7222, 0.7148, 0.4289], ["B", 0.4146, 0.13, 0.7565], ["O", 0.6387, 0.7901, 0.6813], ["O", 0.1423, 0.2622, 0.7337], ["O", 0.4803, 0.0339, 0.7555], ["Ba", 0.1134, 0.4231, 0.495], ["N", 0.9793, 0.8829, 0.6608], ["B", 0.4629, 0.8061, 0.4297], ["N", 0.2945, 0.1207, 0.7545], ["B", 0.9517, 0.8507, 0.9558], ["B", 0.2189, 0.1996, 0.745], ["O", 0.0917, 0.6618, 0.7694], ["O", 0.365, 0.9198, 0.9234], ["N", 0.967, 0.3887, 0.4207], ["N", 0.75, 0.7033, 0.5406], ["B", 0.6043, 0.9429, 0.5263], ["B", 0.4296, 0.003, 0.4872], ["O", 0.7366, 0.4615, 0.7914], ["O", 0.8699, 0.5333, 0.5332], ["O", 0.0346, 0.7663, 0.9604], ["B", 0.7657, 0.9164, 0.7493], ["B", 0.9995, 0.9171, 0.8944], ["B", 0.1343, 0.1275, 0.9531], ["B", 0.8367, 0.626, 0.5525], ["O", 0.2184, 0.586, 0.8131], ["B", 0.2583, 0.5618, 0.6408], ["O", 0.6344, 0.0561, 0.7962], ["B", 0.4542, 0.9806, 0.6298], ["O", 0.3316, 0.979, 0.6333], ["O", 0.2211, 0.1188, 0.4478], ["B", 0.6827, 0.7765, 0.5638], ["O", 0.7948, 0.3489, 0.9254], ["O", 0.6595, 0.5751, 0.6299], ["O", 0.7984, 0.493, 0.6981], ["O", 0.6189, 0.4256, 0.9095], ["O", 0.9777, 0.549, 0.6803], ["B", 0.1449, 0.575, 0.7859], ["O", 0.3152, 0.7928, 0.6083], ["O", 0.7226, 0.0236, 0.9552], ["B", 0.3431, 0.4339, 0.9393], ["O", 0.1249, 0.4691, 0.7722], ["O", 0.088, 0.2164, 0.413], ["O", 0.4231, 0.7147, 0.4491], ["B", 0.3598, 0.9355, 0.8881], ["O", 0.8252, 0.5346, 0.4264], ["N", 0.1424, 0.6194, 0.9837], ["N", 0.3855, 0.3792, 0.4072], ["O", 0.1016, 0.6164, 0.4665], ["B", 0.5807, 0.0636, 0.4433], ["O", 0.1488, 0.667, 0.9182], ["B", 0.7534, 0.3944, 0.681], ["O", 0.9396, 0.9053, 0.9246], ["O", 0.8514, 0.177, 0.9522], ["B", 0.5306, 0.2903, 0.7814], ["O", 0.2535, 0.5013, 0.928], ["B", 0.5974, 0.4844, 0.6433], ["O", 0.9656, 0.4437, 0.7331], ["B", 0.7705, 0.619, 0.4447], ["O", 0.0906, 0.2249, 0.9655], ["O", 0.5162, 0.0655, 0.6393], ["B", 0.8088, 0.7692, 0.7903], ["B", 0.1865, 0.0341, 0.8979], ["O", 0.7617, 0.9607, 0.8546], ["B", 0.5303, 0.3728, 0.926], ["O", 0.8871, 0.4401, 0.4785], ["O", 0.3569, 0.5275, 0.4542], ["O", 0.6785, 0.0393, 0.4606], ["O", 0.6877, 0.024, 0.5227], ["O", 0.7797, 0.0991, 0.8999], ["B", 0.4191, 0.5708, 0.6278], ["O", 0.0251, 0.7425, 0.6179], ["B", 0.2687, 0.8893, 0.6217], ["O", 0.141, 0.1083, 0.5029], ["O", 0.4394, 0.8354, 0.6999], ["Ba", 0.7086, 0.1573, 0.6339], ["O", 0.8759, 0.8748, 0.4028], ["B", 0.4076, 0.863, 0.9516], ["B", 0.9292, 0.9809, 0.6668], ["O", 0.3474, 0.5981, 0.66], ["O", 0.5506, 0.3011, 0.9536], ["O", 0.6214, 0.8649, 0.5531], ["B", 0.0947, 0.535, 0.6805], ["O", 0.2252, 0.3754, 0.4425], ["O", 0.8663, 0.9707, 0.7444], ["B", 0.9869, 0.7167, 0.5851], ["B", 0.3889, 0.81, 0.836], ["O", 0.4958, 0.8758, 0.618], ["B", 0.0548, 0.8427, 0.6351], ["O", 0.6622, 0.7808, 0.487], ["B", 0.9239, 0.0528, 0.5703], ["B", 0.955, 0.1559, 0.8148], ["B", 0.4329, 0.782, 0.6119], ["O", 0.2618, 0.5918, 0.8724], ["B", 0.8246, 0.2102, 0.4598], ["O", 0.477, 0.0624, 0.4586], ["N", 0.3451, 0.4104, 0.9762], ["O", 0.1716, 0.1255, 0.9181], ["O", 0.9401, 0.2154, 0.4539], ["B", 0.9967, 0.2746, 0.428], ["N", 0.3059, 0.5358, 0.6067], ["O", 0.4216, 0.8784, 0.8638], ["O", 0.4462, 0.7958, 0.807], ["B", 0.8887, 0.4508, 0.4414], ["O", 0.8133, 0.6544, 0.7969], ["O", 0.8512, 0.841, 0.8142], ["B", 0.6247, 0.4751, 0.7809], ["Ba", 0.1898, 0.9765, 0.8092], ["Ba", 0.8234, 0.7071, 0.6572], ["O", 0.3992, 0.8614, 0.405], ["O", 0.5021, 0.9447, 0.5106], ["N", 0.3134, 0.9945, 0.4932], ["O", 0.196, 0.7501, 0.4305], ["O", 0.6513, 0.4049, 0.663], ["B", 0.718, 0.0768, 0.4923], ["O", 0.8061, 0.2973, 0.6824], ["O", 0.2365, 0.5402, 0.5426], ["Ba", 0.9196, 0.1991, 0.7315], ["Ba", 0.243, 0.9651, 0.7022], ["B", 0.6235, 0.1428, 0.8198], ["O", 0.1468, 0.0301, 0.972], ["O", 0.0609, 0.0176, 0.7419], ["B", 0.2491, 0.6502, 0.8421], ["B", 0.6036, 0.6641, 0.613], ["O", 0.1471, 0.5521, 0.6499], ["O", 0.4921, 0.7867, 0.9538], ["O", 0.1098, 0.949, 0.8928], ["Ba", 0.4112, 0.6899, 0.7541], ["O", 0.2114, 0.818, 0.7534], ["O", 0.1556, 0.8975, 0.6297], ["O", 0.4879, 0.4741, 0.6353], ["O", 0.0002, 0.1057, 0.5469], ["Ba", 0.237, 0.7724, 0.4971], ["O", 0.5896, 0.0898, 0.4075], ["O", 0.8878, 0.8681, 0.9844], ["O", 0.284, 0.0184, 0.8769], ["O", 0.5684, 0.8486, 0.436], ["O", 0.5797, 0.2464, 0.8103], ["B", 0.0806, 0.4673, 0.7391], ["B", 0.7122, 0.4301, 0.931], ["B", 0.1319, 0.6497, 0.4339], ["O", 0.6209, 0.5939, 0.776], ["O", 0.8844, 0.3491, 0.982], ["B", 0.8388, 0.5246, 0.4983], ["B", 0.593, 0.0219, 0.7646], ["O", 0.872, 0.1947, 0.7983], ["O", 0.0406, 0.1118, 0.8292], ["O", 0.033, 0.7629, 0.5551], ["O", 0.7172, 0.5043, 0.9581], ["B", 0.7812, 0.0977, 0.9356], ["N", 0.77, 0.6083, 0.4828], ["B", 0.6535, 0.782, 0.4506], ["O", 0.0705, 0.0141, 0.4228], ["O", 0.0796, 0.9317, 0.5261], ["O", 0.3601, 0.886, 0.9849], ["B", 0.845, 0.2918, 0.9518]]}, "structure_after_r2scan": {"lattice_angstrom": [[11.814, 0.0, 0.0], [0.0, 11.814, 0.0], [0.0, 0.0, 38.122]], "sites_fractional": [["Ga", 0.9861, 0.96, 0.3861], ["Ga", 0.2642, 0.2994, 0.3914], ["Ga", 0.0232, 0.4857, 0.3849], ["Ga", 0.2602, 0.777, 0.3835], ["Ga", 0.4976, 0.9826, 0.3795], ["Ga", 0.7107, 0.2099, 0.3924], ["Ga", 0.4967, 0.4751, 0.3841], ["Ga", 0.7768, 0.7741, 0.3863], ["As", 0.1353, 0.3729, 0.3454], ["Sb", 0.3577, 0.1271, 0.3531], ["As", 0.1243, 0.8742, 0.3453], ["Sb", 0.3782, 0.6262, 0.3482], ["As", 0.6291, 0.3609, 0.3508], ["Sb", 0.8736, 0.1205, 0.353], ["As", 0.6333, 0.87, 0.3465], ["Sb", 0.8784, 0.6152, 0.3502], ["Ga", 0.0066, 0.2468, 0.3112], ["Ga", 0.2393, 0.0028, 0.3093], ["Ga", 0.0063, 0.7417, 0.3098], ["Ga", 0.2435, 0.506, 0.3088], ["Ga", 0.5027, 0.2437, 0.3119], ["Ga", 0.7436, 0.0045, 0.3098], ["Ga", 0.5106, 0.7488, 0.3092], ["Ga", 0.7417, 0.4975, 0.311], ["As", 0.125, 0.125, 0.2712], ["Sb", 0.375, 0.375, 0.2712], ["As", 0.125, 0.625, 0.2712], ["Sb", 0.375, 0.875, 0.2712], ["As", 0.625, 0.125, 0.2712], ["Sb", 0.875, 0.375, 0.2712], ["As", 0.625, 0.625, 0.2712], ["Sb", 0.875, 0.875, 0.2712], ["Ga", 0.0087, 0.0, 0.2324], ["Ga", 0.2413, 0.25, 0.2324], ["Ga", 0.0087, 0.5, 0.2324], ["Ga", 0.2413, 0.75, 0.2324], ["Ga", 0.5087, 0.0, 0.2324], ["Ga", 0.7413, 0.25, 0.2324], ["Ga", 0.5087, 0.5, 0.2324], ["Ga", 0.7413, 0.75, 0.2324], ["As", 0.125, 0.375, 0.1937], ["Sb", 0.375, 0.125, 0.1937], ["As", 0.125, 0.875, 0.1937], ["Sb", 0.375, 0.625, 0.1937], ["As", 0.625, 0.375, 0.1937], ["Sb", 0.875, 0.125, 0.1937], ["As", 0.625, 0.875, 0.1937], ["Sb", 0.875, 0.625, 0.1937], ["Ga", 0.0087, 0.25, 0.1549], ["Ga", 0.2413, 0.0, 0.1549], ["Ga", 0.0087, 0.75, 0.1549], ["Ga", 0.2413, 0.5, 0.1549], ["Ga", 0.5087, 0.25, 0.1549], ["Ga", 0.7413, 0.0, 0.1549], ["Ga", 0.5087, 0.75, 0.1549], ["Ga", 0.7413, 0.5, 0.1549], ["As", 0.125, 0.125, 0.1162], ["Sb", 0.375, 0.375, 0.1162], ["As", 0.125, 0.625, 0.1162], ["Sb", 0.375, 0.875, 0.1162], ["As", 0.625, 0.125, 0.1162], ["Sb", 0.875, 0.375, 0.1162], ["As", 0.625, 0.625, 0.1162], ["Sb", 0.875, 0.875, 0.1162], ["Ga", 0.0086, 0.0004, 0.0784], ["Ga", 0.2407, 0.2497, 0.0766], ["Ga", 0.0048, 0.5037, 0.0786], ["Ga", 0.2491, 0.7425, 0.0794], ["Ga", 0.5068, 0.0101, 0.0751], ["Ga", 0.7389, 0.2458, 0.0758], ["Ga", 0.5143, 0.5007, 0.0769], ["Ga", 0.7384, 0.7495, 0.0765], ["As", 0.1232, 0.3837, 0.0413], ["Sb", 0.3762, 0.1408, 0.0326], ["As", 0.1308, 0.869, 0.0442], ["Sb", 0.3764, 0.6208, 0.0378], ["As", 0.6172, 0.3702, 0.0364], ["Sb", 0.8782, 0.1188, 0.0369], ["As", 0.629, 0.8812, 0.0368], ["Sb", 0.8704, 0.6194, 0.0366], ["Ga", 0.0036, 0.2661, 0.0036], ["Ga", 0.2458, 0.9844, 0.0051], ["Ga", 0.0457, 0.718, 0.01], ["Ga", 0.2323, 0.5012, 0.9988], ["Ga", 0.4514, 0.317, 0.9917], ["Ga", 0.771, 0.9727, 0.9965], ["Ga", 0.4827, 0.7792, 0.0037], ["Ga", 0.7678, 0.4609, 0.0002], ["O", 0.6799, 0.7481, 0.6002], ["N", 0.4832, 0.6979, 0.6198], ["O", 0.2835, 0.7429, 0.8528], ["O", 0.9563, 0.984, 0.5742], ["O", 0.9544, 0.9351, 0.8591], ["B", 0.1179, 0.1131, 0.4284], ["O", 0.79, 0.1622, 0.4937], ["O", 0.1466, 0.4765, 0.7118], ["O", 0.9134, 0.6839, 0.5844], ["O", 0.6425, 0.9929, 0.748], ["B", 0.5585, 0.8252, 0.6975], ["O", 0.9768, 0.8244, 0.7516], ["O", 0.8616, 0.0856, 0.6768], ["B", 0.0795, 0.7664, 0.7563], ["B", 0.2638, 0.5609, 0.5823], ["B", 0.7334, 0.7149, 0.5047], ["B", 0.8525, 0.9093, 0.8439], ["O", 0.5258, 0.574, 0.4221], ["B", 0.329, 0.4283, 0.4337], ["B", 0.7289, 0.0597, 0.8692], ["O", 0.6447, 0.1325, 0.8586], ["O", 0.1182, 0.5933, 0.4032], ["B", 0.7199, 0.585, 0.7865], ["B", 0.1055, 0.6721, 0.9508], ["O", 0.4102, 0.4001, 0.9127], ["B", 0.4353, 0.6026, 0.4409], ["B", 0.2374, 0.1026, 0.4818], ["O", 0.7273, 0.8306, 0.773], ["B", 0.0201, 0.9298, 0.5501], ["B", 0.0842, 0.104, 0.5258], ["B", 0.1923, 0.5665, 0.9028], ["O", 0.8752, 0.1557, 0.5951], ["B", 0.913, 0.4991, 0.714], ["O", 0.7447, 0.249, 0.4381], ["O", 0.4338, 0.2516, 0.7723], ["O", 0.5102, 0.4231, 0.7861], ["B", 0.9585, 0.9397, 0.7465], ["N", 0.7217, 0.7194, 0.4305], ["B", 0.3851, 0.1507, 0.7638], ["O", 0.6574, 0.8017, 0.6878], ["O", 0.1145, 0.2942, 0.7428], ["O", 0.4519, 0.0571, 0.7563], ["Ba", 0.1363, 0.4432, 0.4932], ["N", 0.9696, 0.9075, 0.6575], ["B", 0.4597, 0.8079, 0.4298], ["N", 0.2658, 0.1442, 0.7592], ["B", 0.9471, 0.8486, 0.9533], ["B", 0.1924, 0.227, 0.7532], ["O", 0.0623, 0.6548, 0.7664], ["O", 0.366, 0.9245, 0.9245], ["N", 0.9684, 0.3933, 0.4236], ["N", 0.7589, 0.7236, 0.5421], ["B", 0.5989, 0.9422, 0.5265], ["B", 0.4328, 0.022, 0.4887], ["O", 0.7173, 0.4667, 0.7892], ["O", 0.8939, 0.5653, 0.5353], ["O", 0.0309, 0.7667, 0.9589], ["B", 0.7387, 0.932, 0.7566], ["B", 0.9964, 0.9344, 0.8933], ["B", 0.1373, 0.1343, 0.955], ["B", 0.8533, 0.6561, 0.5536], ["O", 0.2123, 0.6243, 0.8071], ["B", 0.2512, 0.5983, 0.6488], ["O", 0.5901, 0.0721, 0.8018], ["B", 0.4668, 0.0058, 0.638], ["O", 0.3454, 0.0044, 0.6444], ["O", 0.2183, 0.122, 0.4467], ["B", 0.6823, 0.7855, 0.565], ["O", 0.7782, 0.3432, 0.9253], ["O", 0.6552, 0.595, 0.6366], ["O", 0.7981, 0.5091, 0.7082], ["O", 0.6068, 0.4295, 0.9092], ["O", 0.9774, 0.5634, 0.6909], ["B", 0.1334, 0.582, 0.7838], ["O", 0.3212, 0.8274, 0.6147], ["O", 0.7159, 0.0278, 0.9546], ["B", 0.3274, 0.4271, 0.9367], ["O", 0.1347, 0.4716, 0.7743], ["O", 0.0767, 0.2154, 0.4139], ["O", 0.415, 0.718, 0.4489], ["B", 0.3621, 0.9371, 0.8896], ["O", 0.8301, 0.542, 0.4295], ["N", 0.1371, 0.6183, 0.9819], ["N", 0.3914, 0.3835, 0.4053], ["O", 0.104, 0.6349, 0.4662], ["B", 0.5869, 0.0651, 0.4434], ["O", 0.1296, 0.6551, 0.9158], ["B", 0.7441, 0.4171, 0.6908], ["O", 0.9347, 0.8935, 0.9198], ["O", 0.852, 0.1755, 0.9492], ["B", 0.5054, 0.3077, 0.7935], ["O", 0.2323, 0.4847, 0.9234], ["B", 0.5891, 0.5144, 0.6538], ["O", 0.9647, 0.4339, 0.7384], ["B", 0.7769, 0.6291, 0.447], ["O", 0.0883, 0.2313, 0.9649], ["O", 0.5304, 0.0918, 0.6453], ["B", 0.7975, 0.7728, 0.795], ["B", 0.1932, 0.0438, 0.9001], ["O", 0.7561, 0.9689, 0.8474], ["B", 0.5176, 0.3737, 0.9247], ["O", 0.9056, 0.4603, 0.4821], ["O", 0.3529, 0.5278, 0.4532], ["O", 0.6827, 0.0337, 0.461], ["O", 0.6866, 0.0189, 0.5234], ["O", 0.7862, 0.0796, 0.8986], ["B", 0.4124, 0.6043, 0.6362], ["O", 0.0531, 0.7851, 0.6142], ["B", 0.2787, 0.9194, 0.6315], ["O", 0.1553, 0.1586, 0.5041], ["O", 0.4585, 0.8392, 0.7089], ["Ba", 0.7155, 0.1929, 0.6342], ["O", 0.8819, 0.868, 0.4038], ["B", 0.4074, 0.8657, 0.953], ["B", 0.9186, 0.0025, 0.6666], ["O", 0.3381, 0.6406, 0.6679], ["O", 0.5384, 0.3014, 0.9518], ["O", 0.6095, 0.8647, 0.5543], ["B", 0.093, 0.5412, 0.6878], ["O", 0.2307, 0.3696, 0.4402], ["O", 0.842, 0.9738, 0.7466], ["B", 0.9993, 0.7615, 0.5834], ["B", 0.3764, 0.8074, 0.8396], ["O", 0.5057, 0.9016, 0.625], ["B", 0.0628, 0.8765, 0.6366], ["O", 0.6621, 0.7888, 0.4884], ["B", 0.9447, 0.1058, 0.5737], ["B", 0.9703, 0.167, 0.8184], ["B", 0.4381, 0.811, 0.6184], ["O", 0.2042, 0.5637, 0.8662], ["B", 0.8217, 0.2121, 0.4616], ["O", 0.4845, 0.0746, 0.4598], ["N", 0.3334, 0.4093, 0.9734], ["O", 0.1904, 0.1326, 0.9212], ["O", 0.9368, 0.2214, 0.4574], ["B", 0.9937, 0.2778, 0.4306], ["N", 0.3007, 0.5662, 0.6158], ["O", 0.4215, 0.8795, 0.8645], ["O", 0.4046, 0.8065, 0.8061], ["B", 0.8974, 0.4618, 0.4447], ["O", 0.8045, 0.6561, 0.7916], ["O", 0.8599, 0.8195, 0.8209], ["B", 0.6022, 0.4876, 0.7861], ["Ba", 0.1639, 0.9576, 0.8181], ["Ba", 0.8378, 0.7172, 0.6569], ["O", 0.3991, 0.8653, 0.4048], ["O", 0.4979, 0.9492, 0.5106], ["N", 0.3186, 0.032, 0.4965], ["O", 0.1911, 0.7606, 0.4264], ["O", 0.6398, 0.4381, 0.6754], ["B", 0.7179, 0.073, 0.493], ["O", 0.791, 0.3166, 0.6892], ["O", 0.2299, 0.5568, 0.5516], ["Ba", 0.8866, 0.2008, 0.7379], ["Ba", 0.2471, 0.9735, 0.7116], ["B", 0.6013, 0.1543, 0.8268], ["O", 0.142, 0.0357, 0.9733], ["O", 0.0369, 0.0184, 0.7424], ["B", 0.2332, 0.6432, 0.8429], ["B", 0.6021, 0.6832, 0.6179], ["O", 0.1404, 0.5877, 0.659], ["O", 0.4934, 0.7918, 0.9545], ["O", 0.1057, 0.9693, 0.8943], ["Ba", 0.3874, 0.6832, 0.7559], ["O", 0.1828, 0.8114, 0.7522], ["O", 0.167, 0.9276, 0.6421], ["O", 0.4781, 0.5088, 0.6476], ["O", 0.0186, 0.1592, 0.5498], ["Ba", 0.2221, 0.8166, 0.4888], ["O", 0.595, 0.0873, 0.4076], ["O", 0.882, 0.8728, 0.9805], ["O", 0.2846, 0.0178, 0.8773], ["O", 0.5646, 0.8495, 0.4372], ["O", 0.569, 0.2645, 0.8195], ["B", 0.0891, 0.4308, 0.7421], ["B", 0.6994, 0.4282, 0.9315], ["B", 0.1325, 0.6581, 0.4323], ["O", 0.6024, 0.6056, 0.7804], ["O", 0.8773, 0.3474, 0.9805], ["B", 0.8594, 0.548, 0.5007], ["B", 0.5612, 0.0399, 0.7691], ["O", 0.8725, 0.1821, 0.8063], ["O", 0.0716, 0.1461, 0.8264], ["O", 0.0306, 0.813, 0.5525], ["O", 0.7082, 0.5028, 0.9581], ["B", 0.7799, 0.0951, 0.9347], ["N", 0.7837, 0.6256, 0.4852], ["B", 0.6519, 0.7862, 0.4517], ["O", 0.0709, 0.0125, 0.4236], ["O", 0.0785, 0.9839, 0.5242], ["O", 0.3561, 0.885, 0.9855], ["B", 0.8372, 0.29, 0.9511]]}, "definitions": "The barrier for holes is the channel's valence edge less the insulator's, and that for electrons is the insulator's conduction edge less the channel's. By our own rule, the glass's valence edge passes over one filled level for every 20 anions, which in oxides usually puts it 0.2 to 0.7 eV under the highest, and with nitrogen can put it further. Its conduction edge passes over up to as many empty levels that are spread over fewer than ten atoms.", "run_times": ["r²SCAN and HSE06 on the channel's crystal in our DFT code (8 atoms): 91 s on 16 vCPUs (AMD EPYC).", "melt, quench and vibrations of the glass with PET-MAD, 6 runs (129 atoms): 4,871 to 5,123 s each on 4 vCPUs (AMD EPYC).", "r²SCAN relaxation of the glass in our DFT code, 6 runs (129 atoms): 512 to 1,041 s each on 16 vCPUs (AMD EPYC, Intel Xeon).", "levels of the glass in our DFT code, once with HSE06 and twice with dielectric-dependent PBE0, 6 runs (129 atoms): 366 to 731 s each on 16 vCPUs (AMD EPYC, Intel Xeon).", "melt and quench of the insulator on the channel with PET-MAD, 10 runs (280 atoms): 645 to 3,245 s each on 16 vCPUs (AMD EPYC, Intel Xeon).", "r²SCAN relaxation of the stack in our DFT code, 10 runs (280 atoms): 314 to 651 s each on 16 vCPUs (AMD EPYC, Intel Xeon)."]}